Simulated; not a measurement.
{"formula": "NiV2O6", "space_group": "Pbcn", "property": "electronic permittivity and Born charges", "method": {"name": "HSE06 perturbation theory, with the ions held, on the structure from r²SCAN+U (U = 2.4 eV on Ni and 1 eV on V), in its magnetic order", "program": "dft", "known_error": "In our tests of HSE06 on 15 magnetic insulators, beside four in which it gave no value or didn't finish, the electronic permittivity was typically 6% from the measured one, and no crystal's mean error was much over 10%, except in two compounds of Eu, whose values were 20 and 51% too high."}, "notes": ["The indices and the reflectance, at normal incidence, hold well below the gap and above the vibrations, and the polarisability is by Clausius and Mossotti's relation. A single permittivity is a mean over directions, and the single index and the reflectance follow from the mean electronic permittivity. The principal indices are listed lowest first, and the birefringence is their spread.", "Tensors have x along a and y in the plane of a and b, and a Born tensor is that of the atom at its site's listed position, with a row for each direction of the field. An element's sites are numbered in the structure's order.", "The structure's stability wasn't tested in HSE06.", "The remaining notes are on the crystal's structure and ground state.", "In our tests on oxides of divalent Mn or Ni, the gap in r²SCAN with a U was mostly too narrow, by up to 1.8 eV.", "r²SCAN+U can choose the wrong magnetic order, or give one to a crystal that really has none."], "caution": "The crystal's structure or ground state is in some doubt; see the notes after the results.", "structure": {"cell": {"a": 13.381, "b": 5.531, "c": 4.788}, "sites": [["Ni", "4c", 0, 0.1622, 0.25], ["V", "8d", 0.1618, 0.319, 0.7441], ["O", "8d", 0.0829, 0.1254, 0.9004], ["O", "8d", 0.0966, 0.3944, 0.4389], ["O", "8d", 0.2463, 0.367, 0.0913]], "relaxed_in": "r²SCAN+U (U = 2.4 eV on Ni and 1 eV on V)", "starting_structure": "a calculated one from the Materials Cloud three-dimensional crystals database, as copied in the data set Massive Atomic Diversity"}, "values": {"electronic_permittivity": 6.28, "refractive_index": 2.51, "principal_refractive_indices": [2.406, 2.522, 2.586], "birefringence": 0.18, "reflectance_below_the_gap": 0.184, "electronic_polarisability_Å3_per_formula_unit": 13.5, "electronic_permittivity_tensor": [[6.36, 0, 0], [0, 5.79, 0], [0, 0, 6.69]], "born_charges_e": [{"site": "Ni", "mean": 2.69, "tensor": [[3.49, 0, -0.08], [0, 2.26, 0], [0.11, 0, 2.33]]}, {"site": "V", "mean": 5.9, "tensor": [[5.4, 0.05, -0.54], [-1.26, 5.52, -1.03], [-0.27, 0.3, 6.8]]}, {"site": "O1", "mean": -2.17, "tensor": [[-2.61, -1.57, 1.14], [-1.21, -2.06, 0.8], [1.02, 0.64, -1.85]]}, {"site": "O2", "mean": -2.48, "tensor": [[-1.76, -0.2, -0.74], [-0.01, -2.24, 1.17], [-1.03, 1.1, -3.44]]}, {"site": "O3", "mean": -2.6, "tensor": [[-2.77, 1.48, -1.35], [1.65, -2.36, 0.57], [-1.32, 0.38, -2.67]]}]}, "ground_state": {"method": "r²SCAN+U", "program": "dft", "energy_above_hull_meV_per_atom": 7, "magnetic_order": "ferromagnetic", "kind_of_order_is_decided_in_this_method": false}, "notes_on_the_results": {"notes": ["The remaining notes are on the crystal's structure and ground state.", "Another structure of this formula, a measured one (COD 2002496) in space group P-1, lies 7 meV per atom below the crystal.", "The magnetic order is undecided, since the lowest states are too close to rank with confidence."]}, "run_times": {"this_property": ["HSE06 single point (36 atoms, 12 k-points, spin-polarised): 45 s on 16 vCPUs (AMD EPYC).", "HSE06 DFPT permittivity and Born charges with their ground state (36 atoms, 12 k-points, spin-polarised): 28 min on 32 vCPUs (AMD EPYC).", "Together these used 15 vCPU-hours."]}}